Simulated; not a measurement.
{"formula": "Sr3Au4Ge4", "space_group": "Immm", "property": "Bader charges", "method": {"name": "r²SCAN, with Bader's analysis of the density", "program": "our DFT code", "known_error": "In our tests on over 100 crystals, our DFT code's and VASP's mean charges of an element differed by 0.01 e in the median, and by about 0.3 e at most, in perchlorates, where our DFT code's match a calculation with all the electrons."}, "notes": ["Sites are numbered by element in the order of the structure's list, and are given only where an element's atoms differ by 0.05 e or more.", "A Bader charge is not an oxidation state: in a salt it's usually smaller, and in an alloy it also counts how the atoms share the space.", "Our own script averages the atoms' charges, and gives any maximum of the density on a bond between two like atoms of a non-metal or metalloid to those atoms.", "Electrons between the atoms, as in an electride, count as an atom's unless the density has a maximum there.", "The values leave out spin–orbit coupling."], "caution": "The crystal's structure or ground state is in some doubt; see the notes after the results.", "values": {"mean_charges_e": {"Sr": 1.45, "Au": -0.98, "Ge": -0.11}, "charges_of_unlike_sites_e": {"Ge1": 0.11, "Ge2": -0.33}, "mean_basin_volumes_Å3": {"Sr": 19.4, "Au": 28.6, "Ge": 22.3}}, "structure": {"cell": {"a": 4.495, "b": 4.497, "c": 25.921}, "sites": [["Sr", "2a", 0, 0, 0], ["Sr", "4j", 0.5, 0, 0.3509], ["Au", "4i", 0, 0, 0.4459], ["Au", "4j", 0.5, 0, 0.1958], ["Ge", "4i", 0, 0, 0.2498], ["Ge", "4j", 0.5, 0, 0.0972]], "relaxed_in": "r²SCAN", "starting_structure": "a calculated one from the Alexandria database"}, "ground_state": {"method": "r²SCAN", "program": "our DFT code", "energy_above_hull_meV_per_atom": 41, "magnetic_order": "none"}, "repeats": [{"of": "Bader's analysis", "report": ["The program critic2 divided VASP's r²SCAN density of our DFT code's structure among the atoms by Bader's method.", "Bader charges, in e, as each element's mean: Sr +1.44, Au −0.98 and Ge −0.10.", "Where an element's atoms differ, their charges by site are: Ge1 +0.12 and Ge2 −0.32."]}], "notes_on_the_results": {"notes": ["The remaining notes are on the crystal's structure and ground state.", "The crystal lies 41 meV per atom above another structure of this formula, one from OQMD in space group Immm too but with its atoms arranged differently."]}, "run_times": {"this_property": ["Our DFT code, r²SCAN single point with Bader charges (11 atoms, 324 k-points): 74 s on 4 vCPUs (Intel Xeon)."]}}